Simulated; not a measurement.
{"formula": "Zn3(PO4)2", "space_group": "P2_1/c", "property": "phonon spectrum", "method": {"name": "harmonic phonons by finite displacements in r²SCAN", "program": "The DFT code for the forces and phonopy 4.13 for the interpolation, with our own scripts for the force constants and sums", "known_error": "In our tests of r²SCAN on insulators without moments, the highest optical frequency at Γ, without any longitudinal shift, was typically 1.3% from the measured one (91 crystals) and the entropy at 298 K 1.2% (62), with nine in ten within about 6 and 4%, but one soft polar mode was 30% too low."}, "notes": ["The force constants are from frozen waves at 12 distinct wavevectors, on a superlattice that is at least 15 Å across.", "The LO–TO splitting is from Born charges and ε∞ found by perturbation theory with r²SCAN.", "The optical frequencies at Γ are without the shift of the longitudinal modes.", "The sums over the modes are given whether or not the crystal survives to each temperature, and leave out anharmonicity and thermal expansion.", "An instability between the calculated wavevectors could be missed, as could a weak one to a uniform strain.", "The Debye temperature is that of a Debye spectrum with the same mean frequency, and can lie far from the usual one, which rests on the sound waves.", "The dispersion's lines are in the reciprocal axes of the conventional cell, and run from Γ up to the wave that doubles the primitive cell. A point with * is interpolated, which is least sure for the lowest branches, and can make a real mode imaginary. At ζ = 0 the longitudinal modes have their shift for that direction.", "Wavevectors q are in the reciprocal axes of the conventional cell.", "The remaining notes are on the crystal's structure and ground state.", "The gap in r²SCAN is typically 20 to 30% too narrow, by our tests."], "structure": {"cell": {"a": 5.042, "b": 8.426, "c": 8.656, "beta": 119.97}, "sites": [["Zn", "2a", 0, 0, 0], ["Zn", "4e", 0.0419, 0.1386, 0.6187], ["P", "4e", 0.3367, 0.6912, 0.3046], ["O", "4e", 0.184, 0.6425, 0.7487], ["O", "4e", 0.1923, 0.5794, 0.1411], ["O", "4e", 0.2753, 0.6315, 0.4503], ["O", "4e", 0.3167, 0.1976, 0.1261]], "relaxed_in": "r²SCAN", "starting_structure": "a calculated one from the Materials Project"}, "values": {"has_imaginary_modes": false, "highest_frequency_cm-1": 1167, "optical_frequencies_at_gamma_cm-1": [68, 77, 83, 87, 95, 97, 106, 108, 116, 122, 126, 132, 137, 146, 150, 152, 156, 168, 171, 191, 207, 208, 208, 223, 235, 238, 238, 257, 268, 270, 280, 286, 304, 314, 317, 338, 338, 345, 351, 433, 439, 440, 443, 483, 499, 503, 512, 550, 554, 555, 558, 583, 592, 596, 601, 616, 619, 626, 635, 946, 949, 955, 965, 988, 1008, 1015, 1022, 1024, 1036, 1036, 1059, 1076, 1079, 1093, 1120], "highest_longitudinal_frequency_at_gamma_cm-1": 1166, "frequencies_at_zone_boundary_cm-1": {"q = (1/2, 0, 0)": [39, 49, 82, 82, 87, 94, 95, 101, 115, 118, 120, 123, 132, 135, 148, 154, 158, 160, 169, 176, 176, 192, 194, 198, 209, 214, 221, 232, 232, 241, 251, 251, 256, 281, 298, 313, 315, 323, 330, 342, 356, 368, 422, 438, 461, 464, 483, 490, 495, 513, 547, 551, 556, 563, 581, 590, 594, 598, 615, 617, 627, 642, 950, 952, 953, 960, 992, 994, 1010, 1012, 1034, 1035, 1069, 1076, 1089, 1104, 1148, 1153], "q = (0, 1/2, 0)": [46, 46, 56, 56, 81, 81, 95, 95, 102, 102, 116, 116, 128, 128, 134, 134, 146, 146, 157, 157, 183, 183, 189, 189, 212, 212, 229, 229, 237, 237, 262, 262, 272, 272, 294, 294, 314, 314, 346, 346, 360, 360, 438, 438, 441, 441, 492, 492, 505, 505, 553, 553, 558, 558, 596, 596, 601, 601, 618, 618, 633, 633, 951, 951, 963, 963, 1011, 1011, 1022, 1022, 1035, 1035, 1056, 1056, 1097, 1097, 1100, 1100], "q = (0, 0, 1/2)": [53, 53, 59, 59, 74, 74, 83, 83, 104, 104, 114, 114, 125, 125, 128, 128, 146, 146, 156, 156, 182, 182, 184, 184, 223, 223, 234, 234, 254, 254, 265, 265, 274, 274, 300, 300, 311, 311, 343, 343, 347, 347, 437, 437, 442, 442, 490, 490, 505, 505, 549, 549, 559, 559, 588, 588, 597, 597, 628, 628, 636, 636, 948, 948, 964, 964, 995, 995, 1024, 1024, 1030, 1030, 1055, 1055, 1090, 1090, 1130, 1130], "q = (0, 1/2, 1/2)": [55, 55, 65, 65, 74, 74, 89, 89, 102, 102, 116, 116, 131, 131, 140, 140, 144, 144, 156, 156, 180, 180, 183, 183, 213, 213, 226, 226, 250, 250, 266, 266, 266, 266, 295, 295, 315, 315, 350, 350, 354, 354, 438, 438, 442, 442, 492, 492, 499, 499, 549, 549, 559, 559, 594, 594, 596, 596, 628, 628, 635, 635, 954, 954, 961, 961, 998, 998, 1026, 1026, 1032, 1032, 1051, 1051, 1096, 1096, 1117, 1117], "q = (1/2, 1/2, 0)": [59, 59, 75, 75, 84, 84, 95, 95, 111, 111, 124, 124, 134, 134, 147, 147, 165, 165, 172, 172, 186, 186, 202, 202, 217, 217, 217, 217, 240, 240, 257, 257, 265, 265, 299, 299, 320, 320, 337, 337, 358, 358, 431, 431, 463, 463, 489, 489, 505, 505, 549, 549, 561, 561, 585, 585, 594, 594, 615, 615, 636, 636, 952, 952, 955, 955, 990, 990, 1018, 1018, 1027, 1027, 1066, 1066, 1118, 1118, 1136, 1136], "q = (1/2, 0, 1/2)": [73, 73, 83, 83, 86, 86, 98, 98, 100, 100, 131, 131, 150, 150, 154, 154, 158, 158, 176, 176, 181, 181, 202, 202, 209, 209, 213, 213, 226, 226, 251, 251, 270, 270, 308, 308, 316, 316, 338, 338, 362, 362, 439, 439, 453, 453, 484, 484, 507, 507, 553, 553, 557, 557, 589, 589, 594, 594, 622, 622, 632, 632, 949, 949, 958, 958, 992, 992, 1018, 1018, 1029, 1029, 1069, 1069, 1099, 1099, 1152, 1152], "q = (1/2, 1/2, 1/2)": [78, 78, 84, 84, 89, 89, 92, 92, 104, 104, 134, 134, 142, 142, 151, 151, 154, 154, 180, 180, 188, 188, 193, 193, 212, 212, 216, 216, 227, 227, 263, 263, 266, 266, 301, 301, 316, 316, 336, 336, 360, 360, 441, 441, 450, 450, 493, 493, 503, 503, 554, 554, 558, 558, 584, 584, 593, 593, 627, 627, 628, 628, 948, 948, 959, 959, 992, 992, 1022, 1022, 1024, 1024, 1065, 1065, 1117, 1117, 1138, 1138]}, "dispersion_cm-1": {"(ζ, 0, 0)": {"ζ = 0": [0, 0, 0, 68, 77, 83, 87, 95, 98, 106, 112, 116, 121, 126, 137, 146, 148, 150, 152, 155, 171, 181, 191, 208, 208, 217, 223, 235, 238, 248, 257, 268, 276, 280, 286, 304, 317, 325, 338, 345, 351, 363, 433, 440, 441, 443, 483, 499, 503, 514, 554, 555, 558, 561, 583, 592, 601, 601, 616, 621, 626, 635, 946, 949, 958, 965, 988, 1008, 1015, 1022, 1035, 1035, 1051, 1076, 1079, 1093, 1120, 1152], "ζ = 1/4*": [32, 54, 73, 82, 88, 94, 99, 99, 107, 113, 115, 122, 125, 135, 140, 148, 151, 160, 161, 166, 176, 188, 193, 201, 207, 209, 221, 226, 239, 241, 257, 258, 267, 270, 286, 304, 308, 319, 347, 349, 357, 364, 430, 440, 449, 450, 487, 491, 500, 513, 551, 552, 556, 560, 583, 591, 598, 602, 616, 617, 628, 639, 948, 949, 959, 961, 990, 998, 1013, 1023, 1032, 1038, 1069, 1077, 1077, 1093, 1136, 1152], "ζ = 1/2": [39, 49, 82, 82, 87, 94, 95, 101, 115, 118, 120, 123, 132, 135, 148, 154, 158, 160, 169, 176, 176, 192, 194, 198, 209, 214, 221, 232, 232, 241, 251, 251, 256, 281, 298, 313, 315, 323, 330, 342, 356, 368, 422, 438, 461, 464, 483, 490, 495, 513, 547, 551, 556, 563, 581, 590, 594, 598, 615, 617, 627, 642, 950, 952, 953, 960, 992, 994, 1010, 1012, 1034, 1035, 1069, 1076, 1089, 1104, 1148, 1153]}, "(0, ζ, 0)": {"ζ = 0": [0, 0, 0, 73, 83, 86, 87, 95, 97, 106, 108, 116, 122, 132, 137, 146, 150, 152, 152, 167, 168, 176, 191, 207, 208, 217, 223, 235, 238, 238, 257, 268, 270, 280, 286, 304, 313, 317, 338, 345, 351, 368, 433, 439, 441, 444, 483, 499, 505, 512, 550, 554, 555, 562, 592, 596, 601, 605, 616, 619, 626, 639, 949, 955, 956, 965, 1008, 1015, 1022, 1024, 1035, 1035, 1056, 1059, 1076, 1093, 1103, 1120], "ζ = 1/4*": [25, 30, 46, 69, 78, 85, 92, 98, 98, 102, 105, 117, 126, 130, 132, 143, 149, 150, 160, 161, 170, 181, 191, 197, 211, 214, 229, 231, 237, 237, 258, 266, 270, 277, 288, 301, 314, 316, 340, 350, 351, 366, 434, 440, 440, 443, 486, 497, 504, 510, 551, 554, 556, 561, 593, 597, 601, 603, 616, 618, 628, 637, 949, 953, 958, 965, 1008, 1014, 1021, 1023, 1034, 1036, 1056, 1058, 1083, 1094, 1101, 1114], "ζ = 1/2": [46, 46, 56, 56, 81, 81, 95, 95, 102, 102, 116, 116, 128, 128, 134, 134, 146, 146, 157, 157, 183, 183, 189, 189, 212, 212, 229, 229, 237, 237, 262, 262, 272, 272, 294, 294, 314, 314, 346, 346, 360, 360, 438, 438, 441, 441, 492, 492, 505, 505, 553, 553, 558, 558, 596, 596, 601, 601, 618, 618, 633, 633, 951, 951, 963, 963, 1011, 1011, 1022, 1022, 1035, 1035, 1056, 1056, 1097, 1097, 1100, 1100]}, "(0, 0, ζ)": {"ζ = 0": [0, 0, 0, 68, 77, 83, 87, 95, 98, 106, 116, 120, 121, 126, 135, 137, 146, 150, 152, 155, 171, 174, 191, 208, 208, 223, 235, 237, 238, 257, 261, 268, 280, 282, 286, 304, 314, 317, 338, 338, 345, 351, 433, 441, 441, 443, 483, 499, 503, 513, 553, 554, 555, 558, 583, 592, 599, 601, 616, 626, 635, 642, 946, 949, 961, 965, 988, 1012, 1015, 1022, 1035, 1035, 1045, 1076, 1079, 1093, 1120, 1132], "ζ = 1/4*": [29, 32, 52, 66, 73, 75, 81, 91, 99, 104, 116, 120, 122, 124, 126, 141, 147, 151, 156, 163, 163, 174, 189, 199, 215, 225, 233, 235, 245, 257, 264, 267, 274, 277, 292, 305, 312, 313, 340, 340, 346, 350, 434, 439, 441, 442, 485, 496, 503, 510, 550, 552, 557, 560, 585, 591, 596, 600, 622, 628, 635, 640, 947, 948, 962, 965, 989, 1004, 1017, 1025, 1032, 1034, 1048, 1068, 1081, 1094, 1124, 1132], "ζ = 1/2": [53, 53, 59, 59, 74, 74, 83, 83, 104, 104, 114, 114, 125, 125, 128, 128, 146, 146, 156, 156, 182, 182, 184, 184, 223, 223, 234, 234, 254, 254, 265, 265, 274, 274, 300, 300, 311, 311, 343, 343, 347, 347, 437, 437, 442, 442, 490, 490, 505, 505, 549, 549, 559, 559, 588, 588, 597, 597, 628, 628, 636, 636, 948, 948, 964, 964, 995, 995, 1024, 1024, 1030, 1030, 1055, 1055, 1090, 1090, 1130, 1130]}}, "density_of_states": {"bin_width_cm-1": 100, "percent_of_modes": [10, 20, 15, 8, 8, 12, 5, 0, 0, 7, 10, 4]}, "mean_frequency_cm-1": 454, "mean_frequency_by_element_cm-1": {"Zn": 174, "P": 642, "O": 512}, "debye_temperature_of_the_mean_frequency_K": 871, "widest_gap_cm-1": 299, "branch_groups": [{"branches": 42, "range_cm-1": [0, 368], "kinetic_energy_percent": {"O": 49, "Zn": 41}}, {"branches": 4, "range_cm-1": [422, 464], "kinetic_energy_percent": {"O": 86}}, {"branches": 4, "range_cm-1": [482, 514], "kinetic_energy_percent": {"O": 93}}, {"branches": 4, "range_cm-1": [547, 565], "kinetic_energy_percent": {"O": 68, "P": 30}}, {"branches": 8, "range_cm-1": [581, 647], "kinetic_energy_percent": {"O": 78, "P": 19}}, {"branches": 4, "range_cm-1": [946, 965], "kinetic_energy_percent": {"O": 85, "P": 15}}, {"branches": 12, "range_cm-1": [988, 1167], "kinetic_energy_percent": {"O": 64, "P": 36}}], "zero_point_energy_meV_per_atom": 84.4, "vibrational_free_energy_meV_per_atom": {"50 K": 84, "100 K": 82, "200 K": 73, "298 K": 57, "600 K": -25, "1000 K": -186}, "vibrational_entropy_J_per_K_mol_atoms": {"50 K": 1.6, "100 K": 5.4, "200 K": 12.7, "298 K": 18.8, "600 K": 32.5, "1000 K": 44.2}, "isochoric_heat_capacity_J_per_K_mol_atoms": {"50 K": 3.3, "100 K": 7.8, "200 K": 13.5, "298 K": 17.0, "600 K": 21.9, "1000 K": 23.7}, "isochoric_specific_heat_at_298_K_J_per_g_K": 0.572, "mean_on_site_force_constant_N_per_m": {"Zn": 165, "P": 1002, "O": 345}, "rms_displacement_along_one_axis_at_298_K_Å": {"Zn": 0.1, "P": 0.08, "O": 0.104}, "rms_displacement_along_one_axis_at_0_K_Å": {"Zn": 0.045, "P": 0.041, "O": 0.06}, "rms_displacement_by_axis_at_298_K_Å": {"Zn": {"a": 0.094, "b": 0.09, "c": 0.101}, "P": {"a": 0.073, "b": 0.081, "c": 0.085}, "O": {"a": 0.103, "b": 0.101, "c": 0.107}}}, "measured": ["Measured on Zn3(PO4)2 (phase not stated): heat capacity 234.1 J/(mol K), or 18.01 J/(K·mol of atoms) (298 K).", "Measured on Zn3(PO4)2 (phase not stated): heat capacity 234.1 J/(mol K) (298 K).", "Measured on Zn3(PO4)2 (phase not stated): standard entropy 237 J/(mol K) (298 K).", "Measured on Zn3(PO4)2 (phase not stated): standard entropy 237 J/(mol K), or 18.23 J/(K·mol of atoms) (298 K)."], "ground_state": {"method": "r²SCAN", "program": "dft", "energy_above_hull_meV_per_atom": 0, "magnetic_order": "none"}, "notes_on_the_results": {"notes": ["The zone's boundary is listed only where a wave doubles the cell. The softest mode there has 50% of its kinetic energy on Zn, 37% on O and 13% on P, and moves the atoms mostly along c. O moves furthest."]}, "run_times": {"this_property": ["r²SCAN single point, 43 runs (26 atoms, 32 k-points): 23 to 36 s each on 4 vCPUs (AMD EPYC), summing to 20 min.", "r²SCAN single point, 143 runs (52 atoms, 16 k-points): 13 to 29 s each on 16 vCPUs, summing to 46 min.", "r²SCAN single point, 80 runs (104 atoms): from 15 s (8 k-points) to 81 s (2×2×2 k-mesh) on 16 vCPUs, summing to 40 min.", "r²SCAN DFPT permittivity and Born charges with their ground state (26 atoms, 36 k-points, further k-points of its own for the field's response): 23 s on 16 vCPUs (AMD EPYC).", "phonopy, phonon spectrum and thermal properties from given force constants (26 atoms): 9 s on 4 vCPUs (AMD EPYC).", "phonopy, phonon density of states from given force constants (26 atoms): 4 s on 4 vCPUs (AMD EPYC).", "phonopy, phonon dispersion from given force constants (26 atoms): 3 s on 4 vCPUs (AMD EPYC).", "Together these used 24 vCPU-hours."]}}